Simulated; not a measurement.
{"formula": "TmPO4", "space_group": "I4_1/amd", "property": "the optical frequencies, with the atoms that move in each", "method": {"name": "lattice dynamics at Γ, starting from the crystal as relaxed in AM05", "program": "VASP 6.6.1", "run_in": "AM05", "as_run": ["VASP calculated the vibrations at Γ from displacements in AM05, for the relaxed crystal."], "in_general": "The harmonic frequencies at the zone centre of the primitive cell are calculated in the ground state's own method and magnetic order, for a metal or an insulator. They leave out the longitudinal shift, anharmonicity and the rest of the zone, so they can't show that a crystal is stable. Against 15 or more crystals' measurements, r²SCAN's and HSE06's highest frequency was typically 2 or 3% off, more if soft. Our DFT code gives the force constants, or VASP the forces on displaced atoms, from which our own scripts take them. The scripts impose the crystal's symmetry and the acoustic sum rule, and find the modes.", "caveats": ["Our PAW files hold the 4f electrons of Tm in the core, as those of a trivalent ion, so its 4f moments and levels are left out unless a method treats that shell by name."]}, "notes": ["VASP calculated the vibrations at Γ from displacements in AM05, for the relaxed crystal."], "structure": {"origin_choice": 2, "cell": {"a": 6.824, "c": 5.933}, "sites": [["Tm", "4a", 0, 0.75, 0.125], ["P", "4b", 0, 0.25, 0.375], ["O", "16h", 0, 0.0736, 0.2114]], "relaxed_in": "AM05", "starting_structure": "a measured one from the Crystallography Open Database"}, "values": {"lowest_optical_vibration_at_Γ_in_cm⁻¹": 121, "highest_vibration_at_Γ_without_the_longitudinal_shift_in_cm⁻¹": 1050}, "notes_on_the_results": {"notes": ["Optical vibrations at Γ in cm⁻¹, each with the element that has the largest share of its kinetic energy: 121 (100% O), 130 (×2, 82% Tm), 138 (95% Tm), 184 (×2, 78% O), 195 (×2, 48% O), 233 (100% O), 261 (55% O), 290 (×2, 73% O), 307 (67% O), 314 (100% O), 333 (×2, 97% O), 403 (100% O), 471 (100% O), 496 (×2, 72% O), 544 (100% O), 556 (×2, 79% O), 611 (65% O), 634 (70% O), 964 (100% O), 975 (×2, 59% O), 979 (100% O), 1006 (×2, 59% O), 1047 (55% O), 1050 (61% O). In a polar crystal these are the transverse frequencies.", "Each element's frequency in cm⁻¹, if one of its atoms moved in every primitive cell, all in step, with the other atoms held, as a root mean square over sites and directions: Tm 149, P 723 and O 586. The root mean square of all the frequencies at Γ, with the three acoustic ones as zero, is 565 cm⁻¹."]}, "run_times": {"this_calculation": ["VASP, AM05 forces in one displaced cell for Γ phonons, 8 runs (12 atoms, 4×4×4 k-mesh): 28 to 90 s each on 16 vCPUs, summing to 7.3 min."]}}